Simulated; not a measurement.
{"formula": "SrZr(AsO4)2", "space_group": "P-3m1", "property": "relaxed structure and formation energy", "method": {"name": "r²SCAN", "program": "dft", "known_error": "On oxides and halides in our tests, it missed measured formation enthalpies by 0.07 eV per atom and volumes by 1% on average. Its competing phases and elements may have used any of our builds. Put on one zero, their energies agreed within 0.13 meV per atom in nine of ten, but about one magnetic run in fifty ended in another state."}, "notes": ["A learned potential took the relaxation's first steps, and DFT finished it. No distortion of lower symmetry was looked for, except any that an order of spins or orbitals brings, so the crystal may be unstable against one.", "The hull is built from a list of measured and predicted phases of these elements, in the same method. Most of those were relaxed by a learned potential and then loosely by DFT, which in a few left the potential's cell as it was.", "In our tests the cohesive energies of 22 transition metals missed by 0.4 eV per atom on average, and a compound carries its elements' errors in proportion.", "A label such as O1 counts that element's sites, in the structure's order.", "Our list of phases has no other structure of this formula, so none was compared.", "The gap in r²SCAN is typically 20 to 30% too narrow, by our tests."], "structure": {"cell": {"a": 5.471, "c": 7.047}, "sites": [["Sr", "1a", 0, 0, 0], ["Zr", "1b", 0, 0, 0.5], ["As", "2d", "1/3", "2/3", 0.225], ["O", "2d", "1/3", "2/3", 0.9912], ["O", "6i", 0.1668, 0.8332, 0.3112]], "relaxed_in": "r²SCAN", "before_relaxation": {"source": "a calculated one from the Alexandria database", "space_group": "P-3", "cell": {"a": 5.553, "c": 7.176}, "sites": [["Sr", "1a", 0, 0, 0], ["Zr", "1b", 0, 0, 0.5], ["As", "2d", "1/3", "2/3", 0.2274], ["O", "2d", "1/3", "2/3", 0.9936], ["O", "6g", 0.1502, 0.3318, 0.312]]}}, "values": {"formation_energy_eV_per_atom": -2.341, "energy_above_hull_meV_per_atom": 46, "cohesive_energy_eV_per_atom": 5.34, "band_gap_eV": 4.2, "gap_is_direct": false, "least_direct_gap_eV": 4.31, "density_g_per_cm3": 4.15, "volume_Å3_per_atom": 15.22, "magnetic_order": "none", "dimensions_of_bonding": 3, "is_polar": false, "nearest_neighbours_Å": {"As–O": 1.65, "Zr–O": 2.07, "Sr–O": 2.7}, "neighbours": {"Sr": "12 O (6 at 2.70 and 6 at 3.16 Å)", "Zr": "6 O at 2.07 Å [ZrO₆ octahedron, angles 83 to 97°]", "As": "4 O (1 at 1.65 and 3 at 1.69 Å) [AsO₄ tetrahedron]", "O1": "1 As at 1.65 Å and 3 Sr at 3.16 Å", "O2": "1 As at 1.69 Å, 1 Zr at 2.07 Å (As–O–Zr 161°) and 1 Sr at 2.70 Å"}, "shortest_distances_of_other_pairs_Å": {"Sr–Zr": 3.52, "Sr–As": 3.53}, "lowest_mixture_of_other_formulas": [{"formula": "SrAs2O6", "space_group": "P6_3/mcm", "share_of_atoms": 0.75, "formation_energy_eV_per_atom": -1.934, "structure_is_from": "the Materials Project"}, {"formula": "ZrO2", "space_group": "P2_1/c", "share_of_atoms": 0.25, "formation_energy_eV_per_atom": -3.742, "structure_is_from": "the Materials Project"}], "energy_above_that_mixture_meV_per_atom": 46}, "notes_on_the_results": {"notes": ["The crystal's relaxation began in space group P-3 with 12 atoms in the primitive cell, and ended within 0.03 Å of the higher symmetry of space group P-3m1.", "Through its 12 O, Sr shares faces with 2 Zr, and edges with 6 Sr and 6 As. Through its 6 O, Zr shares faces with 2 Sr, and corners with 6 As. Through its 4 O, As shares edges with 3 Sr, and corners with 3 Zr.", "The formation energy is relative to fcc Sr (ferromagnetic in r²SCAN, unlike the real metal; the moments lower that metal by about 8 meV per Sr atom), ω-Zr (lower in r²SCAN than its usual form), black As (not its usual form) and O₂ molecules.", "No moments survive from a start with parallel spins.", "The band gap is indirect, from K to Γ. The least direct gap lies at Γ."]}, "run_times": {"relaxation_and_ground_state": ["The learned potential PET-MAD, first guess at the structure, which DFT may not use (12 atoms): 14 s on 4 vCPUs (Intel Xeon).", "r²SCAN single point (12 atoms, 72 k-points, spin-polarised): 11 s on 4 vCPUs (AMD EPYC).", "r²SCAN relaxation (12 atoms, 72 k-points, 9 steps): 25 s on 4 vCPUs (AMD EPYC).", "r²SCAN relaxation (12 atoms, 294 k-points, 2 steps): 7 s on 16 vCPUs (AMD EPYC).", "r²SCAN single point with band energies, 2 runs (12 atoms, 72 k-points): 8 s (bands at 14 k-points) and 12 s (bands at 53 k-points) on 4 vCPUs (AMD EPYC).", "Together these used 6.5 vCPU-minutes."]}}